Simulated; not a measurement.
{"subject": "A step of wet etching: the Si–Ge bond of Si(OH)₃–GeH₃, attacked in water by water, with 3 further water molecules", "context": "The cluster is a free molecule that stands for one site of SiGe, with no lattice to hold it. The etchant is met in rinses and every aqueous bath. Clusters and etchants are crossed systematically, so this needn't be a workable etch, and one step's rate isn't a film's etch rate.", "cluster_smiles": "O[Si:1](O)(O)[GeH3:2]", "etchant_smiles": "[OH2:3]", "numbered_atoms": "1 is the centre, 2 leaves it, and 3 or an atom like it attacks. Protons on N, O, S and halogens are free to move, so the names are of the starting forms.", "total_charge": 0, "method": {"search": "A learned potential (OrbMol-v2), with a correction for the solvent that we fitted to DFT, searched at random for the complexes, intermediates and saddles, with protons passing directly or by way of the other molecules. It kept only paths on which the named etchant breaks the named bond, though a water may bind the centre too, and which leave the cluster's other bonds whole. So an attack by another of the molecules, on another bond or on a capping group may be faster. Most of that search ran on a quicker network that we taught to copy the potential, which then refined the lowest. All structures are closed shells, so no path by way of radicals, or of the solid's own electrons and holes, was searched.", "structures_and_vibrations": "B3LYP-D4 in PySCF, in a C-PCM continuum of water with SMD's radii (but at least 2 Å for metals), then converged the lowest candidates, followed each saddle downhill to both its ends by relaxations in short steps, and gave the vibrations, by differences of its forces. Its basis is def2-SVP on H to F, and def2-TZVP on heavier atoms without the main groups' f functions, with diffuse functions on N, chalcogens and halogens. Every structure, vibration and energy here is from DFT or beyond. ", "energies": "Final energies are single points by PySCF, in the def2-TZVPD basis with density fitting, in SMD's continuum of water at 25 °C, with SMD18's radii for Br and I and at least 2 Å for each metal. Elements past Kr have def2's scalar-relativistic core potentials, and there is no other relativity, no spin–orbit coupling and no counterpoise correction. The second continuum is C-PCM, with 1.2 times the van der Waals radii (1.32 Å for H, and at least 2.4 Å for metals) and no surface tensions. The values in a vacuum are on the same structures. There most ions with two or more negative charges don't bind their last electrons, which only the basis holds in. CCSD(T) is a composite estimate of its basis limit in a vacuum, with ωB97M-V's solvation energy added: Hartree–Fock in quadruple zeta, MP2's correlation extrapolated from triple and quadruple zeta (both by PySCF), and Psi4's DLPNO-CCSD(T) less its local MP2 in triple zeta, with its normal cut-offs, but for a tight one on pairs and looser ones on triples. The bases are jun-cc-pV(n+d)Z for H, B to F and Al to Cl, cc-pwCVnZ for the d block, and aug-cc-pwCVnZ less its highest diffuse shell for the heavier p block, with core potentials from Cu on. The d block's outer cores and the heavier p block's d shells are correlated, and other cores are frozen. On 14 small reactions of ours, the local approximation was 0.014 eV (0.6% of their mean size) from canonical CCSD(T) on average, and at most 0.04 eV (3%), and bound every complex a little too weakly.", "charges_and_bond_orders": "Charges, Wiberg's bond orders (both in intrinsic atomic orbitals) and frontier levels are ωB97M-V's in SMD. Atoms are numbered by their lines in that point's own structure, and angles are in degrees.", "free_energies": "A free energy adds to each method's energy the zero-point and thermal terms of a rigid rotor and harmonic oscillator, with Grimme's free-rotor entropy for soft modes, at 1 mol/L. Each state is the lowest arrangement that was found for it, with no symmetry number or entropy of conformers, so values are for one bond. Changes of conformer and of hydrogen bonds, the moves of protons away from an intermediate's centre or within the reactants' and products' complexes, and a metal's uptake of water are all taken to be fast.", "barriers_and_rates": "The barrier is the largest rise in free energy along the path, from the separate reactants, their complex, or any intermediate that is reached before that rise's top. B3LYP-D4, with estimated thermal terms, judges which minima off the path are so reached. But where such a minimum seemed deep enough to raise the barrier, and its way in lay within about 30 kJ/mol of that top, ωB97M-V at 25 °C settles it for all methods. Every method's barrier is along the path that is lowest by ωB97M-V, which needn't be its own lowest. Rates are Eyring's, with no tunnelling or recrossing. The continuum is that of pure water at 25 °C at every temperature, which is a rough stand-in for a hot or concentrated bath, and its own entropy is counted in the energy. Bringing molecules together costs a gas's entropy here, so a barrier from the separate reactants probably grows too fast with temperature, by roughly 15 kJ/mol in 100 K, and these rates give no reliable activation energy."}, "known_errors": "These calculations missed their check against measurements, in every method. On 31 measured rates of molecules in water, ωB97M-V's barriers are 13 kJ/mol (17%) off on average, which is over a hundredfold in rate. It orders 49 of 53 clearly different pairs of molecules' rates rightly, but its differences are about as far off as the measured ones are large. Against 19 etch rates of Si, Ge and their compounds, each taken as one site's barrier, it's 27 kJ/mol (30%) off, and orders only 16 of 21 clear pairs rightly, so it doesn't predict selectivities. Its 22 activation energies are 30 kJ/mol (51%) too low on average. No molecule tested an oxidation, fluoride's attack on Si, or any bond of Si or Ge but Si–O, and nothing tested HfO₂, ZrO₂, a low-k film or any III–V compound but AlN. For bonds of Ge, ωB97M-V rightly makes SiGe slower than Si in TMAH, but with a barrier 40 kJ/mol (46%) too high. That of Ge in H₂O₂ is 57 (83%) too high, which wrongly makes it slower than Si there, though it really etches far faster. In our own tests, three new searches in place of the one, with an earlier and less thorough way of following them up, moved 102 barriers by 4 kJ/mol (6%) on average, 13 of them by over 10, and by at most 26. Converging and vibrating the structures again in a triple-zeta basis on every atom moved 21 smaller cases' barriers by 1.2 kJ/mol (1.4%) on average, and by at most 4. The forces leave out the grid's response. Adding it, on a finer grid, moved 34 structures' free energies by 0.3 kJ/mol on average (0.4% of a typical barrier), and by at most 3.", "separate_reactants": {"about": "The zero of every level is the cluster alone at 1 mol/L, and the etchant together with its waters at 13.8 mol/L, which is pure water's 55.3 shared among such clusters, each in the continuum.", "cluster": {"centre": "Si2", "centre's_charge": 1.61, "centre's_neighbours": [{"atoms": "Si2–Ge5", "group": "GeH₃, which leaves", "length_ang": 2.386, "bond_order": 0.88, "charge": 0.12}, {"atoms": "Si2–O1", "group": "OH", "length_ang": 1.647, "bond_order": 0.74, "charge": -0.92, "hydrogen_bonds_accepted": 0, "angle_from_the_leaving_atom": 112}, {"atoms": "Si2–O3", "group": "OH", "length_ang": 1.647, "bond_order": 0.74, "charge": -0.92, "hydrogen_bonds_accepted": 0, "angle_from_the_leaving_atom": 112}, {"atoms": "Si2–O4", "group": "OH", "length_ang": 1.647, "bond_order": 0.74, "charge": -0.92, "hydrogen_bonds_accepted": 0, "angle_from_the_leaving_atom": 112}], "highest_filled_eV": -9.786, "lowest_empty_eV": 0.733}, "etchant_with_its_waters": {"molecules": "4 H₂O", "highest_filled_eV": -11.552}}, "mechanism": "associative: the centre takes a new group, and the bond breaks afterwards", "lowest_path_found": [{"point": "the reactants' complex", "molecules": "GeSiH₆O₃ + 4 H₂O", "free_energy_at_25_C_kJ_per_mol": {"ωB97M-V": 15.9, "PBE0-D3(BJ)": 12.6, "r²SCAN-D4": 12.1, "LC-ωPBE-D3(BJ)": 18.4, "ωB97M-V in C-PCM": 13.2}, "energy_without_thermal_terms_by_ωB97M-V_kJ_per_mol": -40.1, "centre": "Si2", "centre's_charge": 1.55, "centre's_neighbours": [{"atoms": "Si2–Ge5", "group": "GeH₃, which leaves", "length_ang": 2.378, "bond_order": 0.91, "charge": 0.16}, {"atoms": "Si2–O1", "group": "OH", "length_ang": 1.673, "bond_order": 0.68, "charge": -0.89, "hydrogen_bonds_accepted": 1, "angle_from_the_leaving_atom": 112}, {"atoms": "Si2–O3", "group": "OH", "length_ang": 1.636, "bond_order": 0.79, "charge": -0.94, "hydrogen_bonds_accepted": 0, "angle_from_the_leaving_atom": 110}, {"atoms": "Si2–O4", "group": "OH", "length_ang": 1.64, "bond_order": 0.79, "charge": -0.94, "hydrogen_bonds_accepted": 0, "angle_from_the_leaving_atom": 108}]}, {"point": "saddle 1", "what": "Between the two ends of its descents, Si2–O7 forms.", "unstable_mode_per_cm": "99i", "that_mode_mostly_changes": ["Si2–O7"], "free_energy_at_25_C_kJ_per_mol": {"ωB97M-V": 53.4, "PBE0-D3(BJ)": 59.2, "r²SCAN-D4": 54.1, "LC-ωPBE-D3(BJ)": 59.3, "ωB97M-V in C-PCM": 52.9}, "energy_without_thermal_terms_by_ωB97M-V_kJ_per_mol": -1.6, "note": "By ωB97M-V, with the thermal terms, it lies under a neighbouring minimum, and so is no barrier from that side.", "centre": "Si2", "centre's_charge": 1.55, "centre's_neighbours": [{"atoms": "Si2–Ge5", "group": "GeH₃, which leaves", "length_ang": 2.384, "bond_order": 0.88, "charge": 0.14}, {"atoms": "Si2–O1", "group": "OH", "length_ang": 1.663, "bond_order": 0.73, "charge": -0.91, "hydrogen_bonds_accepted": 0, "angle_from_the_leaving_atom": 120}, {"atoms": "Si2–O3", "group": "OH", "length_ang": 1.701, "bond_order": 0.66, "charge": -0.94, "hydrogen_bonds_accepted": 0, "angle_from_the_leaving_atom": 102}, {"atoms": "Si2–O4", "group": "OH", "length_ang": 1.68, "bond_order": 0.69, "charge": -0.88, "hydrogen_bonds_accepted": 1, "angle_from_the_leaving_atom": 116}, {"atoms": "Si2–O7", "group": "OH₂", "length_ang": 2.27, "bond_order": 0.22, "charge": -0.75, "hydrogen_bonds_accepted": 0, "angle_from_the_leaving_atom": 80}]}, {"point": "intermediate 1", "what": "an adduct", "molecules": "GeSiH₈O₄ + 3 H₂O", "free_energy_at_25_C_kJ_per_mol": {"ωB97M-V": 54.6, "PBE0-D3(BJ)": 58.7, "r²SCAN-D4": 53.1, "LC-ωPBE-D3(BJ)": 59.2, "ωB97M-V in C-PCM": 55.0}, "energy_without_thermal_terms_by_ωB97M-V_kJ_per_mol": -3.5, "centre": "Si2", "centre's_charge": 1.55, "centre's_neighbours": [{"atoms": "Si2–Ge5", "group": "GeH₃, which leaves", "length_ang": 2.395, "bond_order": 0.86, "charge": 0.11}, {"atoms": "Si2–O1", "group": "OH", "length_ang": 1.672, "bond_order": 0.72, "charge": -0.92, "hydrogen_bonds_accepted": 0, "angle_from_the_leaving_atom": 122}, {"atoms": "Si2–O3", "group": "OH", "length_ang": 1.725, "bond_order": 0.63, "charge": -0.95, "hydrogen_bonds_accepted": 0, "angle_from_the_leaving_atom": 98}, {"atoms": "Si2–O4", "group": "OH", "length_ang": 1.689, "bond_order": 0.67, "charge": -0.88, "hydrogen_bonds_accepted": 1, "angle_from_the_leaving_atom": 118}, {"atoms": "Si2–O7", "group": "OH₂", "length_ang": 2.048, "bond_order": 0.32, "charge": -0.72, "hydrogen_bonds_accepted": 0, "angle_from_the_leaving_atom": 85}]}, {"point": "saddle 2", "what": "Between the two ends of its descents, Si2–Ge5 breaks and H22 moves from O3 to O9.", "unstable_mode_per_cm": "133i", "that_mode_mostly_changes": ["Si2–Ge5"], "free_energy_at_25_C_kJ_per_mol": {"ωB97M-V": 79.6, "PBE0-D3(BJ)": 76.4, "r²SCAN-D4": 69.3, "LC-ωPBE-D3(BJ)": 94.4, "ωB97M-V in C-PCM": 84.5}, "energy_without_thermal_terms_by_ωB97M-V_kJ_per_mol": 24.1, "centre": "Si2", "centre's_charge": 1.8, "centre's_neighbours": [{"atoms": "Si2–Ge5", "group": "GeH₃, which leaves", "length_ang": 2.986, "bond_order": 0.37, "charge": -0.28}, {"atoms": "Si2–O1", "group": "OH", "length_ang": 1.67, "bond_order": 0.7, "charge": -0.88, "hydrogen_bonds_accepted": 1, "angle_from_the_leaving_atom": 84}, {"atoms": "Si2–O3", "group": "OH", "length_ang": 1.706, "bond_order": 0.61, "charge": -0.86, "hydrogen_bonds_accepted": 1, "angle_from_the_leaving_atom": 178}, {"atoms": "Si2–O4", "group": "OH", "length_ang": 1.655, "bond_order": 0.74, "charge": -0.9, "hydrogen_bonds_accepted": 0, "angle_from_the_leaving_atom": 85}, {"atoms": "Si2–O6", "group": "OH", "length_ang": 1.666, "bond_order": 0.7, "charge": -0.87, "hydrogen_bonds_accepted": 1, "angle_from_the_leaving_atom": 85}], "other_changing_bonds": [{"atoms": "O3–H22", "length_ang": 1.539, "bond_order": 0.18}, {"atoms": "O9–H22", "length_ang": 1.03, "bond_order": 0.65}]}, {"point": "intermediate 2", "what": "an intermediate with the bond broken and a new group on the centre", "molecules": "SiH₄O₄ + GeH₃⁻ + H₃O⁺ + 2 H₂O", "free_energy_at_25_C_kJ_per_mol": {"ωB97M-V": 50.7, "PBE0-D3(BJ)": 47.7, "r²SCAN-D4": 40.9, "LC-ωPBE-D3(BJ)": 70.8, "ωB97M-V in C-PCM": 63.0}, "energy_without_thermal_terms_by_ωB97M-V_kJ_per_mol": -1.7, "centre": "Si2", "centre's_charge": 1.95, "centre's_neighbours": [{"atoms": "Si2–Ge5", "group": "GeH₃, which leaves", "length_ang": 4.192, "bond_order": 0, "charge": -0.33}, {"atoms": "Si2–O1", "group": "OH", "length_ang": 1.632, "bond_order": 0.76, "charge": -0.91, "hydrogen_bonds_accepted": 0, "angle_from_the_leaving_atom": 152}, {"atoms": "Si2–O3", "group": "OH", "length_ang": 1.626, "bond_order": 0.77, "charge": -0.93, "hydrogen_bonds_accepted": 0, "angle_from_the_leaving_atom": 86}, {"atoms": "Si2–O4", "group": "OH", "length_ang": 1.665, "bond_order": 0.67, "charge": -0.87, "hydrogen_bonds_accepted": 1, "angle_from_the_leaving_atom": 84}, {"atoms": "Si2–O9", "group": "OH", "length_ang": 1.624, "bond_order": 0.78, "charge": -0.93, "hydrogen_bonds_accepted": 0, "angle_from_the_leaving_atom": 48}]}, {"point": "saddle 3", "what": "Between the two ends of its descents, H22 moves from O9 to Ge5.", "unstable_mode_per_cm": "714i", "that_mode_mostly_changes": ["O9–H22", "Ge5–H22"], "free_energy_at_25_C_kJ_per_mol": {"ωB97M-V": 41.2, "PBE0-D3(BJ)": 37.9, "r²SCAN-D4": 27.0, "LC-ωPBE-D3(BJ)": 55.1, "ωB97M-V in C-PCM": 45.9}, "energy_without_thermal_terms_by_ωB97M-V_kJ_per_mol": 1.9, "note": "By ωB97M-V, with the thermal terms, it lies under a neighbouring minimum, and so is no barrier from that side.", "centre": "Si2", "centre's_charge": 1.95, "centre's_neighbours": [{"atoms": "Si2–Ge5", "group": "GeH₃, which leaves", "length_ang": 4.2, "bond_order": 0, "charge": -0.18}, {"atoms": "Si2–O1", "group": "OH", "length_ang": 1.633, "bond_order": 0.75, "charge": -0.92, "hydrogen_bonds_accepted": 0, "angle_from_the_leaving_atom": 154}, {"atoms": "Si2–O3", "group": "OH", "length_ang": 1.622, "bond_order": 0.78, "charge": -0.93, "hydrogen_bonds_accepted": 0, "angle_from_the_leaving_atom": 103}, {"atoms": "Si2–O4", "group": "OH", "length_ang": 1.635, "bond_order": 0.76, "charge": -0.91, "hydrogen_bonds_accepted": 0, "angle_from_the_leaving_atom": 61}, {"atoms": "Si2–O8", "group": "OH", "length_ang": 1.651, "bond_order": 0.7, "charge": -0.89, "hydrogen_bonds_accepted": 1, "angle_from_the_leaving_atom": 57}], "other_changing_bonds": [{"atoms": "Ge5–H22", "length_ang": 1.937, "bond_order": 0.45}, {"atoms": "O9–H22", "length_ang": 1.165, "bond_order": 0.47}]}, {"point": "the products' complex", "molecules": "SiH₄O₄ + GeH₄ + 3 H₂O", "free_energy_at_25_C_kJ_per_mol": {"ωB97M-V": -83.2, "PBE0-D3(BJ)": -70.1, "r²SCAN-D4": -81.6, "LC-ωPBE-D3(BJ)": -75.3, "ωB97M-V in C-PCM": -78.9}, "energy_without_thermal_terms_by_ωB97M-V_kJ_per_mol": -129.7, "centre": "Si2", "centre's_charge": 1.95, "centre's_neighbours": [{"atoms": "Si2–Ge5", "group": "GeH₄, which leaves", "length_ang": 4.472, "bond_order": 0, "charge": 0.39}, {"atoms": "Si2–O1", "group": "OH", "length_ang": 1.635, "bond_order": 0.75, "charge": -0.92, "hydrogen_bonds_accepted": 0}, {"atoms": "Si2–O3", "group": "OH", "length_ang": 1.63, "bond_order": 0.76, "charge": -0.94, "hydrogen_bonds_accepted": 0}, {"atoms": "Si2–O4", "group": "OH", "length_ang": 1.628, "bond_order": 0.77, "charge": -0.94, "hydrogen_bonds_accepted": 0}, {"atoms": "Si2–O8", "group": "OH", "length_ang": 1.651, "bond_order": 0.7, "charge": -0.89, "hydrogen_bonds_accepted": 1}]}], "barrier": {"at_25_C_kJ_per_mol": {"ωB97M-V": 79.6, "PBE0-D3(BJ)": 76.4, "r²SCAN-D4": 69.3, "LC-ωPBE-D3(BJ)": 94.4, "ωB97M-V in C-PCM": 84.5}, "range_over_the_methods_kJ_per_mol": 25.1, "that_range_as_percent_of_ωB97M-V's_barrier": 32, "by_ωB97M-V_it_runs": "from the separate reactants to saddle 2", "its_parts_by_ωB97M-V_kJ_per_mol": {"energy_in_a_vacuum": 28.9, "the_continuum": -4.8, "zero_point_energy": 8.6, "thermal_enthalpy": -4.2, "minus_T_times_entropy": 51.1}, "the_same_rise_by_the_structures'_B3LYP-D4_kJ_per_mol": 87.2}, "rates": [{"celsius": 25, "barrier_by_ωB97M-V_kJ_per_mol": 79.6, "log10_of_the_rate_per_second_in_pure_water": {"ωB97M-V": -1.1, "PBE0-D3(BJ)": -0.6, "r²SCAN-D4": 0.7, "LC-ωPBE-D3(BJ)": -3.7, "ωB97M-V in C-PCM": -2.0}}, {"celsius": 80, "barrier_by_ωB97M-V_kJ_per_mol": 89.6, "log10_of_the_rate_per_second_in_pure_water": {"ωB97M-V": -0.4, "PBE0-D3(BJ)": 0.1, "r²SCAN-D4": 1.1, "LC-ωPBE-D3(BJ)": -2.6, "ωB97M-V in C-PCM": -1.1}}, {"celsius": 160, "barrier_by_ωB97M-V_kJ_per_mol": 104.4, "log10_of_the_rate_per_second_in_pure_water": {"ωB97M-V": 0.4, "PBE0-D3(BJ)": 0.8, "r²SCAN-D4": 1.6, "LC-ωPBE-D3(BJ)": -1.4, "ωB97M-V in C-PCM": -0.2}}], "net_reaction": {"about": "That bond's reaction with the neutral reagent, between separate molecules in the continuum with no explicit water, each at 1 mol/L but for water, which is pure. Against eight measured equilibria, ωB97M-V's net reactions are 28 kJ/mol (109%) too favourable for the four in which HF replaces a borate's OH, and 6 (47%) off on average for the rest.", "smiles": "O + O[Si](O)(O)[GeH3] >> O[Si](O)(O)O + [GeH4]", "free_energy_at_25_C_kJ_per_mol": {"ωB97M-V": -111.5, "PBE0-D3(BJ)": -96.2, "r²SCAN-D4": -108.9, "LC-ωPBE-D3(BJ)": -103.1, "CCSD(T)": -108.7, "ωB97M-V in C-PCM": -115.7}, "energy_without_thermal_terms_by_ωB97M-V_kJ_per_mol": -97.9}, "other_saddles_or_held_points": {"about": "These are the structures' own B3LYP-D4 energies, with no thermal terms, above the reactants' complex. None is on the paths above.", "list": [{"between": ["intermediate 1", "an adduct"], "is_a_saddle": true, "energy_kJ_per_mol": 85.9, "changing_bonds_ang": ["O–H 1.19", "O–H 1.04", "O–H 1.24", "O–H 1.50"]}, {"between": ["intermediate 2", "an adduct"], "is_a_saddle": true, "energy_kJ_per_mol": 86.5, "changing_bonds_ang": ["Si–Ge 2.93"]}, {"between": ["the reactants' complex", "an adduct"], "is_a_saddle": true, "energy_kJ_per_mol": 89.2, "changing_bonds_ang": ["O–H 1.19", "O–H 1.05", "O–H 1.24", "O–H 1.47"]}]}, "starts_in_the_search": 9889, "series": ["Si–GeH₃, with OH or GeH₃ on the centre, in which what changes is the number of GeH₃ groups on the centre", "Si–GeH₃, with H or OH on the centre, in which what changes is the number of OH groups on the centre", "Si–GeH₃, with OH or F on the centre, in which what changes is the number of F groups on the centre", "M(OH)₃–M′H₃, in which what changes is the elements M and M′", "Si(OH)₃–GeH₃ with each etchant"], "structures_ang": {"the separate cluster": ["O -0.523 -1.989 -0.038", "Si 0.410 -0.636 0.072", "O 1.190 -0.722 1.519", "O 1.567 -0.769 -1.092", "Ge -0.868 1.366 -0.151", "H -1.134 -2.079 -0.785", "H 0.675 -0.618 2.335", "H 2.160 -0.019 -1.254", "H -1.792 1.560 1.068", "H -1.745 1.314 -1.419", "H 0.060 2.593 -0.255"], "the reactants' complex": ["O -0.621 1.529 -0.307", "Si 0.018 1.123 1.185", "O 1.624 0.955 0.917", "O -0.690 -0.250 1.735", "Ge -0.348 2.840 2.789", "O -1.366 -2.094 -2.066", "O 0.268 0.081 -2.491", "O -0.090 -2.462 0.299", "O 2.131 -1.095 -0.763", "H -1.585 1.624 -0.373", "H 1.910 0.214 0.311", "H -0.519 -1.100 1.246", "H 0.243 2.456 4.161", "H 0.307 4.159 2.334", "H -1.858 3.096 2.973", "H 1.504 -1.738 -0.365", "H -0.810 -1.331 -2.355", "H 0.346 0.596 -3.309", "H -0.056 0.706 -1.801", "H -0.608 -2.448 -0.548", "H -1.216 -2.785 -2.729", "H -0.211 -3.346 0.678", "H 1.627 -0.728 -1.522"], "saddle 1": ["O -1.588 0.934 1.564", "Si -0.654 1.370 0.259", "O -1.620 2.671 -0.259", "O -0.779 0.344 -1.066", "Ge 1.462 2.417 0.589", "O -1.039 -2.659 1.274", "O 0.524 -0.374 1.109", "O -0.380 -2.331 -1.388", "O 2.213 -1.668 -0.662", "H -2.355 1.513 1.694", "H -1.222 3.285 -0.893", "H -1.331 0.711 -1.774", "H 2.624 1.584 0.006", "H 1.517 3.814 -0.075", "H 1.751 2.617 2.093", "H -0.944 -2.718 0.296", "H -1.980 -2.482 1.425", "H 1.205 -0.742 0.495", "H -0.073 -1.140 1.294", "H -0.779 -2.666 -2.205", "H -0.592 -1.365 -1.350", "H 1.411 -2.025 -1.104", "H 2.628 -1.090 -1.321"], "intermediate 1": ["O -1.566 0.936 1.666", "Si -0.603 1.262 0.339", "O -1.546 2.618 -0.161", "O -0.842 0.301 -1.029", "Ge 1.498 2.392 0.553", "O -1.027 -2.646 1.209", "O 0.414 -0.358 1.071", "O -0.358 -2.337 -1.451", "O 2.161 -1.571 -0.600", "H -2.294 1.568 1.762", "H -1.154 3.178 -0.845", "H -1.404 0.730 -1.692", "H 2.725 1.514 0.213", "H 1.573 3.643 -0.356", "H 1.707 2.893 2.003", "H -0.935 -2.734 0.232", "H -1.977 -2.533 1.365", "H 1.133 -0.710 0.479", "H -0.170 -1.147 1.244", "H -0.732 -2.673 -2.279", "H -0.606 -1.379 -1.399", "H 1.408 -1.969 -1.092", "H 2.595 -0.980 -1.234"], "saddle 2": ["O 0.713 -1.090 0.821", "Si 0.085 0.441 1.046", "O 1.373 1.296 0.322", "O 0.222 1.144 2.538", "Ge -2.234 -1.005 2.246", "O -1.031 0.981 -0.067", "O 1.939 -1.758 -1.569", "O -0.521 1.242 -2.771", "O 1.904 0.746 -2.120", "H 0.157 -1.804 1.170", "H 2.171 1.383 0.863", "H -0.398 0.808 3.202", "H -2.615 -0.743 3.761", "H -3.677 -0.824 1.618", "H -2.210 -2.589 2.293", "H 1.481 -1.636 -0.701", "H -1.925 0.631 0.072", "H 1.343 -2.309 -2.101", "H 0.986 0.960 -2.528", "H -0.690 2.144 -3.084", "H -0.812 1.227 -1.827", "H 1.782 1.034 -1.139", "H 1.957 -0.278 -2.047"], "intermediate 2": ["O -3.518 -1.102 1.655", "Si -2.171 -0.509 0.949", "O -2.438 -0.305 -0.642", "O -0.901 -1.582 1.037", "Ge 0.839 2.381 0.545", "O 0.918 -1.640 -0.859", "O -0.229 0.245 -2.208", "O 3.082 -0.623 -0.004", "O -1.850 0.845 1.787", "H -3.904 -1.921 1.310", "H -1.694 -0.077 -1.246", "H -0.536 -1.793 1.911", "H 1.324 3.901 0.623", "H 2.319 1.791 0.781", "H 0.968 2.319 -1.061", "H 0.258 -1.682 -0.096", "H 0.184 1.081 -1.896", "H 0.535 -0.941 -1.492", "H -0.238 0.284 -3.177", "H 1.806 -1.253 -0.488", "H 3.436 -1.072 0.782", "H -1.045 1.367 1.489", "H 2.854 0.285 0.299"], "saddle 3": ["O -2.717 1.076 2.229", "Si -1.549 0.385 1.320", "O -0.201 0.671 2.175", "O -1.908 -1.199 1.124", "Ge -0.111 -1.597 -2.093", "O 0.915 2.410 -0.829", "O 2.131 -0.631 1.577", "O -1.433 1.114 -0.156", "O 2.203 0.141 -0.991", "H -3.618 1.115 1.875", "H 0.637 0.199 1.956", "H -1.494 -1.711 0.402", "H -1.420 -0.749 -2.397", "H -0.188 -2.596 -3.309", "H -0.754 -2.544 -0.986", "H 1.763 1.056 -0.962", "H 0.811 2.869 -1.678", "H 2.879 -0.366 2.138", "H 2.061 -1.594 1.681", "H -1.681 0.612 -0.953", "H 0.023 2.049 -0.615", "H 1.396 -0.550 -1.471", "H 2.256 -0.160 -0.039"], "the products' complex": ["O -0.925 0.640 -3.343", "Si -0.286 0.122 -1.930", "O 1.095 -0.693 -2.220", "O -1.403 -0.767 -1.146", "Ge -2.143 1.096 2.021", "O -0.398 -2.206 0.898", "O 2.146 1.136 0.862", "O 0.139 1.469 -1.075", "O 2.161 -1.485 0.163", "H -1.367 -0.003 -3.918", "H -0.711 0.576 2.226", "H -1.095 -1.312 -0.371", "H -2.620 1.805 3.301", "H -2.165 2.098 0.852", "H -3.081 -0.081 1.706", "H 0.563 -2.037 0.752", "H -0.610 -1.739 1.721", "H 2.312 -0.568 0.512", "H 2.932 1.646 0.614", "H 1.472 1.356 0.181", "H -0.573 1.987 -0.666", "H 1.571 -1.066 -1.436", "H 2.986 -1.975 0.296"]}, "run_times": ["search by a learned potential (OrbMol-v2) plus a model of solvation, 3 runs (11 to 23 atoms): 26 to 1,500 s each on 16 vCPUs (AMD EPYC).", "convergence of saddles, with the descents to their ends, by B3LYP-D4 in C-PCM water, in PySCF, 6 runs (23 atoms): 355 to 1,029 s each on 8 vCPUs (AMD EPYC, Intel Xeon).", "relaxation of the lowest candidates by B3LYP-D4 in C-PCM water, in PySCF, 4 runs (23 atoms): 212 to 445 s each on 8 vCPUs (AMD EPYC).", "vibrations by B3LYP-D4 in C-PCM water, in PySCF, 7 runs (23 atoms): 535 to 769 s each on 16 vCPUs (AMD EPYC, Intel Xeon).", "relaxation of the lowest candidates by B3LYP-D4 in C-PCM water, in PySCF, 5 runs (3 to 12 atoms): 17 to 133 s each on 4 vCPUs (AMD EPYC).", "vibrations by B3LYP-D4 in C-PCM water, in PySCF, 5 runs (3 to 12 atoms): 7 to 237 s each on 4 vCPUs (AMD EPYC, Intel Xeon).", "search by a learned potential (OrbMol-v2) plus a model of solvation, 3 runs (3 to 9 atoms): 10 to 208 s each on 4 vCPUs (AMD EPYC).", "def2-TZVPD single points in PySCF, in four functionals in SMD water, and in ωB97M-V also in C-PCM and a vacuum, 12 runs (3 to 23 atoms): 18 to 587 s each on 4 vCPUs (AMD EPYC, Intel Xeon)."]}